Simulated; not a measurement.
{"formula": "SiN2", "space_group": "Pa-3", "property": "point defect", "of": {"defect": "O on N's site"}, "method": {"name": "HSE06 supercell at one k-point, with the atoms held where r²SCAN left them after a search in PBEsol, and corrected for its size", "program": "VASP 6.6.1, with our DFT code for the band gap and the permittivities, and pydefect 0.10.1 for the correction", "known_error": "Twenty donors' levels were 0.13 eV from measured ones on average, but the eight deeper than 0.1 eV were 0.3 off and the worst 1.2."}, "notes": ["Charges from +1 to −1 were calculated, in a supercell of 108 atoms whose images lie 9.9 Å apart. There, at one mean-value k-point, away from Γ, VASP relaxed eight defect structures with PBEsol, and then, with r²SCAN, the best at each charge that the defect held. A relaxation stops, often at its first step in the second functional, once it is predicted to gain under 4 meV more in the first or 8 meV in the second, and that gain is counted. One that runs out of steps may have up to 50 meV left. The size correction (after Kumagai and Oba) uses a static permittivity of 10.7.", "Only the nearest neighbours are listed, so longer bonds may be left out.", "The remaining notes are on the crystal's structure and ground state.", "The gap in r²SCAN is typically 20 to 30% too narrow, by our tests."], "caution": "Some of these results are doubtful; see the notes after them.", "values": {"host_band_gap_eV": 6.73, "stable_charges": [1, 0, -1], "transition_levels": [{"charges": "+1/0", "above_valence_band_eV": 1.85, "below_conduction_band_eV": 4.89}, {"charges": "0/-1", "above_valence_band_eV": 2.38, "below_conduction_band_eV": 4.35}]}, "structure": {"cell": {"a": 4.44}, "sites": [["Si", "4a", 0, 0, 0], ["N", "8c", 0.4043, 0.4043, 0.4043]], "relaxed_in": "r²SCAN", "starting_structure": "a calculated one from the Open Quantum Materials Database"}, "ground_state": {"method": "r²SCAN", "program": "our DFT code", "energy_above_hull_meV_per_atom": 375, "magnetic_order": "none"}, "notes_on_the_results": {"notes": ["VASP then ran HSE06 on three of the defect's structures and on the perfect cell, with the atoms held. Those are the states that were stable in r²SCAN or might become so, and the hybrid hasn't tested any other charge. The valence-band top is the perfect cell's highest level, moved by r²SCAN's step from its k-point to the true top, and the gap of 6.7 eV is HSE06's by our DFT code.", "As the Fermi level rises through the gap, the defect's charge goes from +1 to 0, then −1. (+1/0) lies 1.85 eV above the valence-band top and 4.89 eV below the conduction-band bottom. (0/−1) lies 2.38 eV above the valence-band top and 4.35 eV below the conduction-band bottom.", "Counting from the valence-band top, the study from r²SCAN's energies, in the same gap, has (+1/0) at 1.73 eV; (0/−1) at 2.58 eV.", "At a charge of +1, it has 1 N at 1.48 Å, where N had 1 N at 1.47 Å. At a charge of 0, with one unpaired electron and 65% of the atoms' spin on one N, it has 3 Si at 1.84 Å and 1 N at 2.03 Å, where N had 1 N at 1.47 Å and 3 Si at 1.89 Å, and lies 0.3 Å off the site. At a charge of −1, it has 3 Si at 1.79 Å, where N had 1 N at 1.47 Å and 3 Si at 1.89 Å, and lies 0.4 Å off the site.", "HSE06 often makes so wide a gap too narrow, by a few tenths of an eV or, in the widest, by over 2 eV, so levels may lie further from one edge or both than is given, and one just inside the true gap may be missed."]}, "run_times": {"this_property": ["Our DFT code, r²SCAN single point (12 atoms, 5×5×5 k-mesh): 6 s on 4 vCPUs (AMD EPYC).", "Our DFT code, HSE06 single point with band energies (12 atoms, 54 k-points, bands at 4 k-points): 14 s on 16 vCPUs (AMD EPYC).", "Our DFT code, r²SCAN single point with band energies (12 atoms, 250 k-points, bands at 4 k-points): 3 s on 4 vCPUs (AMD EPYC).", "Our DFT code, r²SCAN DFPT Γ-point phonons, permittivity and Born charges with their ground state (12 atoms, 5×5×5 k-mesh, 5×5×5 k-mesh for the density and further k-points of its own for the field's response): 8 s on 16 vCPUs (AMD EPYC).", "pydefect, finite-size charge corrections, 9 runs: 2 to 4 s each on 4 vCPUs (AMD EPYC), summing to 26 s.", "Its runs, timed or not, include those on the perfect crystal, and the semilocal search for the defect's structures."]}}